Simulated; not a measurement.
{"formula": "K5AgO2S", "space_group": "P4/mmm", "property": "effective masses", "method": {"name": "r²SCAN+rVV10 without spin–orbit coupling or phonons, as the bare bands' conductivity masses, averaged over each edge's carriers at 300 K", "program": "The DFT code and BoltzTraP2 26.3.1", "known_error": "We have no test on bands as narrow as its holes', whose masses depend strongly on the functional, and whose real carriers often hop as small polarons, while in our tests the electrons' masses of 12 semiconductors were 8% off HSE06's."}, "notes": ["A carrier's mass is the harmonic mean over directions.", "The distance to the next band is the least at one k-point, among the states within 0.1 eV of the edge.", "The remaining notes are on the crystal's structure and ground state.", "r²SCAN+rVV10 puts Cu's and Ag's filled d levels too high, so such a compound's gap is typically 0.6 to 1.1 eV too narrow, and can close."], "structure": {"cell": {"a": 5.166, "c": 9.114}, "sites": [["K", "1a", 0, 0, 0], ["K", "4i", 0, 0.5, 0.2394], ["Ag", "1b", 0, 0, 0.5], ["O", "2g", 0, 0, 0.2803], ["S", "1c", 0.5, 0.5, 0]], "relaxed_in": "r²SCAN+rVV10", "starting_structure": "a calculated one from the Open Quantum Materials Database"}, "values": {"electron_mass_mₑ": 1.3, "electron_masses_by_direction_mₑ": {"in the ab plane": 1.0, "along c": 2.5}, "electron_density_of_states_mass_mₑ": 2.0, "effective_density_of_conduction_states_at_300_K_per_cm3": 7.2e+19, "conduction_bottom_at": "X", "distance_to_the_next_conduction_band_eV": 1.75, "hole_mass_mₑ": 3.2, "hole_masses_by_direction_mₑ": {"in the ab plane": 2.4, "along c": 13}, "hole_density_of_states_mass_mₑ": 7.1, "effective_density_of_valence_states_at_300_K_per_cm3": 4.7e+20, "valence_top_at": "Z", "distance_to_the_next_valence_band_eV": 0.0}, "ground_state": {"method": "r²SCAN+rVV10", "program": "dft", "energy_above_hull_meV_per_atom": 33, "magnetic_order": "none"}, "notes_on_the_results": {"notes": ["Two bands meet at the valence top, to within 5 meV."]}, "run_times": {"this_property": ["r²SCAN+rVV10 single point with band energies (9 atoms, 75 k-points, bands at 30 k-points): 7 s on 4 vCPUs (AMD EPYC).", "r²SCAN+rVV10 single point with band energies, 4 runs (9 atoms, 75 k-points): from 7 s (bands at 146 k-points) to 12 s (bands at 320 k-points) on 16 vCPUs, summing to 37 s.", "BoltzTraP2, band interpolation and Boltzmann transport (9 atoms, 3 bands, 385 irreducible k-points): 4 s on 4 vCPUs (AMD EPYC).", "Together these used 11 vCPU-minutes."]}}